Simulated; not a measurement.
{"formula": "NiSe", "space_group": "P6_3/mmc", "property": "relaxed structure and formation energy", "method": {"name": "r²SCAN", "program": "dft", "known_error": "On compounds other than oxides and halides in our tests, it missed measured formation enthalpies by 0.06 eV per atom and volumes by 1.6% on average. Its competing phases and elements may have used any of our builds. Put on one zero, their energies agreed within 0.13 meV per atom in nine of ten, but about one magnetic run in fifty ended in another state."}, "notes": ["A learned potential took the relaxation's first steps, and DFT finished it. No distortion of lower symmetry was looked for, except any that an order of spins or orbitals brings, so the crystal may be unstable against one.", "The hull is built from a list of measured and predicted phases of these elements, in the same method. Most of those were relaxed by a learned potential and then loosely by DFT, which in a few left the potential's cell as it was.", "In our tests the cohesive energies of 22 transition metals missed by 0.4 eV per atom on average, and a compound carries its elements' errors in proportion.", "The formation energy is relative to ferromagnetic fcc Ni and trigonal Se.", "r²SCAN's large moments can open a gap in a chalcogenide or pnictide of Fe, Co or Ni that is really a metal, as FeSe is, though a real gap may also be over twice as wide.", "r²SCAN can choose the wrong magnetic order, or give one to a crystal that really has none."], "structure": {"cell": {"a": 3.681, "c": 5.502}, "sites": [["Ni", "2a", 0, 0, 0], ["Se", "2c", "1/3", "2/3", 0.25]], "relaxed_in": "r²SCAN", "before_relaxation": {"source": "a measured one from the Crystallography Open Database", "space_group": "P6_3/mmc", "cell": {"a": 3.658, "c": 5.354}, "sites": [["Ni", "2a", 0, 0, 0], ["Se", "2c", "1/3", "2/3", 0.25]]}}, "values": {"formation_energy_eV_per_atom": -0.348, "energy_above_hull_meV_per_atom": 0, "cohesive_energy_eV_per_atom": 3.94, "band_gap_eV": 0.21, "gap_is_direct": false, "least_direct_gap_eV": 0.55, "density_g_per_cm3": 7.08, "volume_Å3_per_atom": 16.14, "magnetic_order": "antiferromagnetic", "kind_of_order_is_decided_in_this_method": true, "net_moment_μB_per_formula_unit": 0.0, "dimensions_of_bonding": 3, "is_polar": false, "nearest_neighbours_Å": {"Ni–Se": 2.53}, "neighbours": {"Ni": "6 Se at 2.53 Å and 2 Ni at 2.75 Å [NiSe₆ octahedron, angles 87 to 93°]", "Se": "6 Ni at 2.53 Å"}, "lowest_mixture_of_other_formulas": [{"formula": "Ni3Se4", "space_group": "Fd-3m", "share_of_atoms": 0.583, "formation_energy_eV_per_atom": -0.368, "structure_is_from": "the Materials Project"}, {"formula": "Ni3Se2", "space_group": "R32", "share_of_atoms": 0.417, "formation_energy_eV_per_atom": -0.289, "structure_is_from": "the Materials Project"}], "energy_above_that_mixture_meV_per_atom": -13}, "measured": ["Measured at an unlisted temperature: a = 3.658 Å and c = 5.354 Å (Monatshefte für Chemie 103, 923, 1972; COD 1538817). The relaxed volume is 4.1% larger.", "Measured on NiSe (phase not stated): cohesive energy 728 kJ/mol (heats of formation).", "Measured: density 7.2 g/cm³ (hexagonal, 298 K).", "Measured on NiSe (phase not stated): formation enthalpy -14.7 kcal/mol (precipitated).", "Measured on NiSe (phase not stated): formation enthalpy -74.9 kJ/mol (298 K).", "Measured: volume 15.55 Å³/atom (diffraction).", "Measured: volume 15.51 Å³/atom (diffraction)."], "notes_on_the_results": {"notes": ["Through its 6 Se, Ni shares faces with 2 Ni, edges with 6 Ni, and corners with 12 Ni (Ni–Se–Ni 130°).", "Another structure of this formula, one from the Materials Project in space group R3m, lies 13 meV per atom above the crystal.", "The relaxed crystal is itself among the listed phases, one from the Materials Project, and the Materials Project or the COD lists a sample in its space group.", "The band gap is indirect, from a point near k = (0.09, 0.06, 0.01) to a point near k = (0.25, 0, 0.39). The least direct gap lies at a point near k = (0.25, 0, 0.25). Here k is in the reciprocal axes of the conventional cell."]}, "run_times": {"relaxation_and_ground_state": ["r²SCAN single point, 17 runs: from 5 s (4 atoms, 968 k-points, light settings) to 18 s (8 atoms, 378 k-points, spin-polarised, light settings) on 4 vCPUs (AMD EPYC), summing to 2.9 min.", "r²SCAN single point, 4 runs (8 atoms, 576 k-points, spin-polarised, light settings): 6 to 8 s each on 16 vCPUs (AMD EPYC), summing to 27 s.", "r²SCAN relaxation, 5 runs (4 atoms, 700 k-points): from 8 s (6 steps) to 16 s (spin-polarised, 6 steps) on 4 vCPUs (AMD EPYC), summing to 64 s.", "r²SCAN relaxation, 2 runs: 6 s (4 atoms, 4,212 k-points, 5 steps) and 23 s (8 atoms, 400 k-points, spin-polarised, 7 steps) on 16 vCPUs.", "r²SCAN single point with band energies, 6 runs (4 atoms, 700 k-points, spin-polarised): from 8 s (bands at 10 k-points) to 18 s (bands at 257 k-points) on 4 vCPUs (AMD EPYC), summing to 69 s.", "Together these used 35 vCPU-minutes."]}}